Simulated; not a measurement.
{"formula": "Y5AsSe5", "space_group": "C2/m", "property": "electric field gradients and quadrupole couplings", "method": {"name": "r²SCAN+rVV10", "program": "dft", "known_error": "In our tests on 74 crystals, 83 quadrupole couplings of various elements lay typically 10% from the measured ones, and within 25% four times in five, though small ones can be far off."}, "notes": ["The gradients are for atoms at rest. Vzz is the tensor's principal value of largest size. A coupling is the size of eQVzz/h, for the isotope's tabulated quadrupole moment Q (Stone, IAEA, INDC(NDS)-0833, 2021). A site's number counts its element's sites in the structure's order."], "structure": {"cell": {"a": 12.836, "b": 5.731, "c": 8.1, "beta": 108.37}, "sites": [["Y", "2a", 0, 0, 0], ["Y", "4i", 0.3371, 0, 0.6678], ["Y", "4i", 0.3398, 0, 0.1713], ["As", "2b", 0, 0.5, 0], ["Se", "2d", 0, 0.5, 0.5], ["Se", "4i", 0.1678, 0, 0.3348], ["Se", "4i", 0.1689, 0, 0.8348]], "relaxed_in": "r²SCAN+rVV10", "starting_structure": "a calculated one from the Alexandria database"}, "values": {"sites": {"Y1": {"Vzz_1e21_V_per_m2": -4.59, "asymmetry": 0.08}, "Y2": {"Vzz_1e21_V_per_m2": -2.02, "asymmetry": 0.54}, "Y3": {"Vzz_1e21_V_per_m2": 3.19, "asymmetry": 0.72}, "As": {"Vzz_1e21_V_per_m2": 1.87, "asymmetry": 0.52, "Vzz_axis": "along b (towards a neighbouring Y)", "isotope": "75As", "quadrupole_coupling_size_MHz": 14.0, "highest_NQR_line_MHz": 7.32}, "Se1": {"Vzz_1e21_V_per_m2": -5.68, "asymmetry": 0.29}, "Se2": {"Vzz_1e21_V_per_m2": -2.16, "asymmetry": 0.45}, "Se3": {"Vzz_1e21_V_per_m2": -2.79, "asymmetry": 0.06}}}, "ground_state": {"method": "r²SCAN+rVV10", "program": "dft", "energy_above_hull_meV_per_atom": 0, "magnetic_order": "none"}, "notes_on_the_results": {"notes": ["By Löwdin's projections, As's p orbital along the axis of Vzz holds 1.35 electrons, and the two across it 1.37 each on average. These counts move charge from anions to cations, so they compare only between sites with like neighbours, and to about 0.03 electron. In our tests an imbalance of under 0.2 electron followed the gradient poorly.", "At Y1, Y2, Y3, Se1, Se2 and Se3, a coarser mesh of k-points may change the gradient by up to a quarter, or by 0.04 × 10²¹ V/m² where it is small."]}, "run_times": {"this_property": ["r²SCAN+rVV10 single point with electric field gradients, 2 runs (11 atoms): 16 s (288 k-points) and 25 s (720 k-points) on 16 vCPUs (AMD EPYC).", "r²SCAN+rVV10 single point (11 atoms, 288 k-points): 27 s on 16 vCPUs (AMD EPYC).", "Together these used 18 vCPU-minutes."]}}